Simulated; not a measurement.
{"formula": "Sr3MnSn2O9", "space_group": "P-3m1", "property": "Mössbauer parameters", "of": {"nucleus": "119Sn"}, "method": {"name": "r²SCAN", "program": "dft", "known_error": "In our tests its isomer shifts missed 27 measured ones by 0.12 mm/s on average, and its splittings were typically a quarter off, and too large for tin(II)."}, "notes": ["Those differ slightly, which adds to the error of any difference between the runs, and can by itself fail a check.", "The parameters are for atoms at rest. Velocities are for the γ ray of 23.87 keV. They are calculated without the U, on the structure and in the magnetic order that r²SCAN+U gave. The splitting has the sign of eQVzz, for the excited level's tabulated quadrupole moment Q of −132 mb (Stone, IAEA, INDC(NDS)-0833, 2021).", "The hyperfine field rests on the calculated magnetic order, leaves out its orbital and dipolar parts, and isn't given as a value. At Sb in Pd₂MnSb it was 15% too large (Phys. Rev. C 13, OSTI 7362589).", "The isomer shift is against CaSnO₃ or SnO₂, from the density at the nucleus by a straight line that is fitted to the measured shifts of 27 sites. How well it ranks similar crystals hasn't been tested.", "Spin–orbit coupling is left out, which can move the gradients at and beside Sn. In our tests it moved some heavy elements' by next to nothing, and Bi's in Bi₂Se₃ by over half.", "The gradients are those of the magnetic state, whose order, uneven filling of the orbitals or slight distortion can give a site a gradient or an asymmetry that the structure's symmetry forbids.", "The remaining notes are on the crystal's structure and ground state.", "In our tests on oxides, the gap in r²SCAN with a U missed measured ones by 0.5 eV on average, and was about as often too wide as too narrow.", "r²SCAN+U can choose the wrong magnetic order, or give one to a crystal that really has none."], "structure": {"cell": {"a": 5.617, "c": 6.883}, "sites": [["Sr", "1a", 0, 0, 0], ["Sr", "2d", "1/3", "2/3", 0.3381], ["Mn", "1b", 0, 0, 0.5], ["Sn", "2d", "1/3", "2/3", 0.8263], ["O", "3e", 0.5, 0, 0], ["O", "6i", 0.1606, 0.8394, 0.6588]], "relaxed_in": "r²SCAN+U (U = 1.7 eV on Mn)", "starting_structure": "a calculated one from the Alexandria database"}, "values": {"sites": {"Sn": {"isomer_shift_mm_per_s": -0.04, "quadrupole_splitting_mm_per_s": 0.03, "Vzz_1e21_V_per_m2": -0.38, "asymmetry": 0.03, "Vzz_axis": "along c", "contact_hyperfine_field_T": null}}}, "ground_state": {"method": "r²SCAN+U", "program": "dft", "energy_above_hull_meV_per_atom": 42, "magnetic_order": "antiferromagnetic"}, "notes_on_the_results": {"notes": ["At Sn the calculation gives a contact hyperfine field of size 0.8 T.", "By Löwdin's projections, Sn's valence shell holds 0.71 s and 1.52 p electrons, of which the p orbital along the axis of Vzz holds 0.51 electrons, and the two across it 0.51 each on average. These counts move charge from anions to cations, so they compare only between sites with like neighbours, and to about 0.03 electron. In our tests an imbalance of under 0.2 electron followed the gradient poorly. In a few test crystals an s electron was worth about +3.6 mm/s of shift, and a p electron −0.4."]}, "run_times": {"this_property": ["r²SCAN single point, 2 runs (30 atoms, spin-polarised): 12 s (24 k-points) and 19 s (96 k-points) on 16 vCPUs (AMD EPYC).", "r²SCAN single point with electric field gradients (30 atoms, 96 k-points, spin-polarised): 39 s on 16 vCPUs (AMD EPYC).", "r²SCAN single point (30 atoms, 96 k-points, spin-polarised): 56 s on 16 vCPUs (AMD EPYC).", "Together these used 34 vCPU-minutes."]}}